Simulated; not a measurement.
{"formula": "Al2W3O12", "space_group": "Pbcn", "property": "the optical frequencies, with the atoms that move in each", "method": {"name": "lattice dynamics at Γ, starting from the crystal as relaxed in r²SCAN0", "program": "our DFT code", "run_in": "r²SCAN0", "as_run": ["Our DFT code calculated the vibrations at Γ by perturbation theory in r²SCAN0, for the relaxed crystal. The force constants come from a coarser k-mesh than usual, and are corrected by the change that r²SCAN shows between the two."], "in_general": "The harmonic frequencies at the zone centre of the primitive cell are calculated in the ground state's own method and magnetic order, for a metal or an insulator. They leave out the longitudinal shift, anharmonicity and the rest of the zone, so they can't show that a crystal is stable. Against 15 or more crystals' measurements, r²SCAN's and HSE06's highest frequency was typically 2 or 3% off, more if soft. Our DFT code gives the force constants, or VASP the forces on displaced atoms, from which our own scripts take them. The scripts impose the crystal's symmetry and the acoustic sum rule, and find the modes."}, "notes": ["Our DFT code calculated the vibrations at Γ by perturbation theory in r²SCAN0, for the relaxed crystal. The force constants come from a coarser k-mesh than usual, and are corrected by the change that r²SCAN shows between the two."], "values": {"lowest_optical_vibration_at_Γ_in_cm⁻¹": 31, "highest_vibration_at_Γ_without_the_longitudinal_shift_in_cm⁻¹": 1102}, "structure": {"cell": {"a": 12.557, "b": 9.026, "c": 9.111}, "sites": [["Al", "8d", 0.1192, 0.2502, 0.0343], ["W", "4c", 0, 0.5243, 0.25], ["W", "8d", 0.1448, 0.1037, 0.3812], ["O", "8d", 0.0215, 0.1822, 0.4273], ["O", "8d", 0.0646, 0.3649, 0.8807], ["O", "8d", 0.0951, 0.4106, 0.1641], ["O", "8d", 0.1391, 0.0888, 0.9088], ["O", "8d", 0.1691, 0.1377, 0.194], ["O", "8d", 0.2446, 0.1824, 0.4917]], "relaxed_in": "r²SCAN0", "starting_structure": "a calculated one from the Materials Project"}, "notes_on_the_results": {"notes": ["Optical vibrations at Γ in cm⁻¹, each with the element that has the largest share of its kinetic energy: 31 (83% O), 55 (54% O), 59 (61% W), 61 (64% W), 66 (64% W), 71 (64% W), 72 (62% W), 75 (56% W), 76 (60% W), 78 (63% W), 78 (55% W), 82 (71% W), 93 (54% O), 94 (72% O), 95 (62% W), 96 (91% O), 98 (59% O), 100 (65% W), 100 (63% W), 106 (63% O), 107 (65% W), 109 (65% W), 112 (70% O), 112 (71% W), 118 (56% W), 120 (75% W), 122 (54% W), 125 (75% W), 128 (48% O), 128 (73% W), 133 (79% W), 133 (63% W), 134 (53% W), 135 (66% W), 138 (75% W), 138 (72% W), 139 (53% W), 156 (75% O), 161 (62% W), 164 (70% O), 165 (94% O), 166 (50% O), 168 (71% O), 169 (63% W), 171 (59% W), 179 (85% O), 190 (74% O), 201 (83% O), 205 (76% O), 205 (86% O), 210 (83% O), 215 (77% O), 216 (87% O), 217 (79% O), 222 (76% O), 229 (90% O), 233 (83% O), 233 (92% O), 241 (83% O), 242 (80% O), 247 (89% O), 251 (89% O), 252 (84% O), 256 (90% O), 258 (92% O), 279 (80% O), 281 (95% O), 283 (97% O), 283 (82% O), 285 (73% O), 288 (76% O), 292 (90% O), 293 (80% O), 294 (81% O), 299 (77% O), 300 (91% O), 303 (78% O), 304 (86% O), 306 (76% O), 308 (91% O), 310 (76% O), 311 (78% O), 312 (78% O), 314 (91% O), 314 (88% O), 314 (89% O), 317 (90% O), 324 (84% O), 324 (92% O), 325 (84% O), 332 (80% O), 333 (88% O), 334 (82% O), 338 (93% O), 346 (91% O), 347 (76% O), 349 (88% O), 351 (87% O), 355 (87% O), 357 (83% O), 360 (91% O), 364 (75% O), 364 (86% O), 365 (84% O), 365 (82% O), 367 (90% O), 369 (85% O), 372 (69% O), 379 (87% O), 379 (97% O), 382 (67% O), 383 (78% O), 385 (87% O), 387 (97% O), 391 (74% O), 393 (89% O), 395 (95% O), 403 (70% O), 405 (86% O), 406 (77% O), 407 (95% O), 408 (89% O), 409 (81% O), 410 (75% O), 411 (91% O), 411 (88% O), 415 (96% O), 419 (81% O), 423 (75% O), 436 (72% Al), 437 (61% Al), 442 (69% Al), 442 (67% Al), 445 (71% Al), 446 (52% Al), 446 (63% Al), 450 (65% Al), 451 (64% Al), 452 (50% Al), 454 (52% Al), 455 (64% Al), 459 (49% Al), 463 (50% Al), 468 (53% Al), 479 (53% Al), 480 (70% Al), 485 (72% Al), 486 (64% Al), 491 (69% Al), 491 (51% Al), 514 (66% Al), 528 (69% Al), 530 (69% Al), 862 (89% O), 863 (89% O), 865 (89% O), 867 (89% O), 867 (89% O), 871 (89% O), 874 (89% O), 875 (89% O), 876 (89% O), 879 (89% O), 891 (89% O), 912 (90% O), 916 (90% O), 917 (90% O), 921 (90% O), 922 (90% O), 924 (90% O), 927 (90% O), 928 (90% O), 929 (90% O), 930 (90% O), 932 (90% O), 932 (90% O), 933 (91% O), 936 (90% O), 942 (91% O), 943 (91% O), 946 (91% O), 946 (91% O), 1029 (92% O), 1034 (94% O), 1042 (95% O), 1053 (95% O), 1061 (95% O), 1072 (94% O), 1072 (97% O), 1074 (98% O), 1079 (98% O), 1080 (92% O), 1081 (98% O), 1081 (96% O), 1085 (97% O), 1086 (98% O), 1091 (96% O), 1093 (97% O), 1097 (98% O), 1097 (96% O), 1102 (100% O). In a polar crystal these are the transverse frequencies.", "Each element's frequency in cm⁻¹, if one of its atoms moved in every primitive cell, all in step, with the other atoms held, as a root mean square over sites and directions: Al 428, W 333 and O 603. The root mean square of all the frequencies at Γ, with the three acoustic ones as zero, is 545 cm⁻¹."]}, "run_times": {"this_calculation": ["Our DFT code, r²SCAN0 DFPT Γ-point phonons with their ground state (68 atoms, 4 k-points): 6.7 h on 32 vCPUs (Intel Xeon).", "Our DFT code, r²SCAN DFPT Γ-point phonons with their ground state, 2 runs (68 atoms): 2.7 min (4 k-points) and 7.8 min (12 k-points) on 16 vCPUs (Intel Xeon).", "Together these used 216 vCPU-hours."]}}